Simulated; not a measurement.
{"formula": "LaMoN3", "space_group": "R3c", "property": "surface energy and band edges", "of": {"face": "(1 0 -1 4)", "terminations": ["half a plane of N, with N at 1.29 Å and LaMo at 1.56 Å beneath it as cut", "half a plane of N, with N at 0.30 Å and LaMo at 1.30 Å beneath it as cut"]}, "method": {"name": "r²SCAN on a slab", "program": "dft"}, "notes": ["The cut leaves half of one plane on each side, and a face that ends in a whole plane can have very different values.", "The cut breaks 26.1 La–N (2.57 to 3.16 Å) and 8.7 Mo–N (1.85 to 2.27 Å) bonds per nm², for the two new faces together.", "The slab's two sides differ, so its energy and stress are their means, and any pair of numbers is in the order of the terminations.", "The slab is bare and stoichiometric. A learned potential (PET-OMat) chose its cut.", "The remaining notes are on the crystal's structure and ground state.", "The gap in r²SCAN is typically 20 to 30% too narrow, by our tests."], "caution": "Some of these results are doubtful; see the notes after them.", "values": {"mean_surface_energy_J_per_m2": null, "ionisation_energy_eV": null, "electron_affinity_eV": null}, "structure": {"cell": {"a": 5.694, "c": 14.031}, "sites": [["La", "6a", 0, 0, 0], ["Mo", "6a", 0, 0, 0.247], ["N", "18b", 0.1147, 0.335, 0.3561]], "relaxed_in": "r²SCAN", "starting_structure": "a calculated one from the Materials Project", "slab": {"atoms": 120, "thickness_A": 17.1, "surface_cell": {"a": 8.07, "b": 11.39, "gamma": 90.0}}}, "ground_state": {"method": "r²SCAN", "program": "dft", "energy_above_hull_meV_per_atom": 0, "magnetic_order": "none"}, "notes_on_the_results": {"notes": ["As cut, the slab has an electric field inside, from a polar cut or from charge that passes between its sides, and it wasn't relaxed. Another termination of this face needn't have one. Such a field tilts a slab's levels, and makes its energy depend on its thickness. So its figures are unreliable, and none is given as a value."], "on_the_method": {"known_error": "None applies, since it gives no value."}}, "run_times": {"this_property": ["The learned potential PET-OMat, first guess at the structure, which DFT may not use (10 atoms): 9 s on 4 vCPUs (AMD EPYC).", "The learned potential PET-OMat, screening and relaxations of candidate slabs, 4 runs (at most 128 atoms): from 91 s (1 face) to 9.2 min (13 faces) on 16 vCPUs, summing to 14 min.", "r²SCAN relaxation in a fixed cell, 5 runs (cell with vacuum): from 28 s (40 atoms, 6 k-points, 7 steps) to 9.7 min (100 atoms, 28 k-points, 11 steps) on 16 vCPUs (AMD EPYC), summing to 15 min.", "r²SCAN single point, 20 runs: from 13 s (50 atoms, 16 k-points, cell with vacuum) to 6.8 min (100 atoms, 60 k-points, cell with vacuum) on 16 vCPUs, summing to 41 min.", "r²SCAN single point, 7 runs: from 12 s (10 atoms, 96 k-points) to 39 s (20 atoms, 72 k-points) on 4 vCPUs (AMD EPYC), summing to 2.6 min.", "r²SCAN single point with band energies (60 atoms, 12 k-points, bands at 29 k-points, cell with vacuum): 86 s on 16 vCPUs (AMD EPYC).", "r²SCAN single point with band energies, 2 runs (10 atoms, bands at 1 k-point): 8 s (4×4×4 k-mesh) and 9 s (5×5×5 k-mesh) on 4 vCPUs (AMD EPYC).", "HSE06 single point with band energies (10 atoms, 5×5×5 k-mesh, bands at 5 k-points): 29 s on 16 vCPUs (AMD EPYC).", "HSE06 single point, 2 runs (cell with vacuum): 68 s (40 atoms, 6 k-points) and 4.4 min (60 atoms, 12 k-points) on 16 vCPUs (AMD EPYC).", "Together these used 21 vCPU-hours.", "These runs were for 6 cuts of its faces together."]}}